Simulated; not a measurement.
{"formula": "SrC2O4·H2O", "space_group": "P-1", "property": "quasiparticle band gap", "method": {"name": "G₀W₀ from r²SCAN, without phonons or spin–orbit coupling, but for the values that name the coupling", "program": "dft", "known_error": "In our tests on 11 crystals to which it gave over 7 eV, G₀W₀ from r²SCAN missed the measured band gap by 0.45 eV on average and by up to 0.9, and was too wide in all five oxides and too narrow in three of four fluorides."}, "notes": ["For the gap with spin–orbit coupling, each band edge is moved as the coupling moves it in r²SCAN.", "Excitons absorb light below this gap: by some tens of meV in a covalent semiconductor, by up to several tenths of an eV in an oxide, and by 1 to 4 eV where molecular ions or separate groups, such as NO₂⁻ or VO₄³⁻, hold them.", "The DFT code gives the quasiparticle levels, and our own scripts extrapolate them in plane waves and k-points and interpolate them onto a denser mesh of k-points.", "Coordinates of k are in the reciprocal axes of the conventional cell."], "values": {"band_gap_eV": 7.49, "gap_type": "direct, or nearly so", "valence_top_at": "zone-boundary point k = (0.5, 0, 0.5)", "conduction_bottom_at": "zone-boundary point k = (0.5, 0, 0.5)", "least_direct_gap_eV": 7.49, "numerical_error_eV": 0.09, "quasiparticle_weight_at_valence_top": 0.81, "quasiparticle_weight_at_conduction_bottom": 0.83, "gap_between_the_same_states_in_r²SCAN_eV": 4.01, "gap_between_the_same_states_with_bare_exchange_eV": 14.0, "band_gap_with_spin_orbit_eV": 7.49, "least_direct_gap_with_spin_orbit_eV": 7.49}, "structure": {"cell": {"a": 6.501, "b": 6.518, "c": 6.522, "alpha": 77.93, "beta": 70.53, "gamma": 71.35}, "sites": [["Sr", "2i", 0.192, 0.1885, 0.4804], ["H", "2i", 0.283, 0.3131, 0.9918], ["H", "2i", 0.3262, 0.513, 0.0543], ["C", "2i", 0.0647, 0.0637, 0.0331], ["C", "2i", 0.3954, 0.6032, 0.5032], ["O", "2i", 0.0716, 0.0261, 0.2275], ["O", "2i", 0.1515, 0.1946, 0.8856], ["O", "2i", 0.2151, 0.572, 0.502], ["O", "2i", 0.3538, 0.357, 0.0824], ["O", "2i", 0.425, 0.7826, 0.5094]], "relaxed_in": "r²SCAN", "starting_structure": "a calculated one from the Materials Cloud three-dimensional crystals database, as copied in the data set Massive Atomic Diversity"}, "ground_state": {"method": "r²SCAN", "program": "dft", "energy_above_hull_meV_per_atom": 56, "band_gap_eV": 4.01, "magnetic_order": "none"}, "notes_on_the_results": {"notes": ["Other k-points, in another valley or along a flat band, lie so near an edge in energy that whether the gap is direct is too close to tell. Taken at face value, the valence band is 0.04 eV lower at the zone-boundary point k = (0, 0.5, 0.5) than at the zone-boundary point k = (0.5, 0, 0.5), and the conduction band is 0.03 eV higher at a point near k = (0.25, −0.25, 0.5) than at the zone-boundary point k = (0.5, 0, 0.5).", "On 32 k-points, with the screening and the empty bands cut off at 100 eV, G₀W₀'s gap is an unconverged 7.17 eV. Extrapolating the mesh, from 12 and 32 points, changes that by 0.00 eV. Extrapolating the basis, by runs with harder PAW files and cutoffs of up to 260 eV on a coarser mesh, and by a remainder that is fitted to higher cutoffs in small cells, changes it by +0.32 eV. The numerical error is about ±0.09 eV, mostly from the basis.", "Spin–orbit coupling changes r²SCAN's gap by under 0.02 eV."]}, "run_times": {"this_property": ["G₀W₀@r²SCAN quasiparticle energies with their ground state, 4 runs (20 atoms): from 10 s (2 k-points, 607 bands, 100 eV screening cutoff) to 34 s (12 k-points, 607 bands, 100 eV screening cutoff) on 4 vCPUs (Intel Xeon), summing to 95 s.", "G₀W₀@r²SCAN quasiparticle energies with their ground state, 2 runs (20 atoms): 25 s (32 k-points, 607 bands, 100 eV screening cutoff) and 35 s (2 k-points, 2,385 bands, 260 eV screening cutoff) on 16 vCPUs.", "r²SCAN single point with band energies (20 atoms, 36 k-points, bands at 15 k-points): 11 s on 4 vCPUs (Intel Xeon).", "r²SCAN+SOC single point with band energies (20 atoms, 36 k-points, with a search for the band edges over many further k-points): 20 s on 16 vCPUs (Intel Xeon).", "Together these used 28 vCPU-minutes."]}}